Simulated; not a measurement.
{"formula": "Rb4NaF6", "space_group": "R-3c", "property": "magnetic ordering temperature, exchange couplings and magnons", "method": {"name": "r²SCAN linear response, with a classical Monte Carlo", "program": "The DFT code and UppASD 6.0.2"}, "notes": ["These values belong to the calculated collinear order, which may well not be the real one, and another order would have others.", "The spins are turned slightly, with all the electrons free to relax, and the energy is mapped on E = −Σ J e·e over pairs of unit vectors, so a positive J favours parallel spins.", "The Curie–Weiss temperature is much rougher than an ordering temperature, and can have the wrong sign where couplings compete.", "A coupling's neighbours are the number of such pairs that an atom of its first site has, on average.", "The remaining notes are on the crystal's structure and ground state.", "r²SCAN can give a metal moments that are too large, or that the real one lacks, and can choose the wrong order."], "caution": "Some of these results are doubtful; see the notes after them.", "structure": {"cell": {"a": 10.479, "c": 13.529}, "sites": [["Rb", "6a", 0, 0, 0.25], ["Rb", "18e", 0.3702, 0, 0.25], ["Na", "6b", 0, 0, 0], ["F", "36f", 0.0201, 0.1862, 0.3991]], "relaxed_in": "r²SCAN", "starting_structure": "a calculated one from the Alexandria database"}, "values": {"curie_temperature_K": 38, "mean_field_temperature_K": 88, "curie_weiss_temperature_K": 88, "model_keeps_the_order": true, "magnon_bandwidth_meV": 523, "spin_wave_stiffness_meV_Å2": 352, "exchange_stiffness_pJ_per_m": 0.66, "mean_spins_with_what_they_induce_μB": {"F": 0.17}, "chief_couplings": [{"pair": "F–F", "distance_Å": 3.07, "neighbours": 1, "J_meV": 15.3}, {"pair": "F–F", "distance_Å": 3.21, "neighbours": 2, "J_meV": 2.6}, {"pair": "F–F", "distance_Å": 3.3, "neighbours": 2, "J_meV": 0.27}, {"pair": "F–F", "distance_Å": 3.56, "neighbours": 1, "J_meV": 0.18}, {"pair": "F–F", "distance_Å": 4.05, "neighbours": 1, "J_meV": -0.3}, {"pair": "F–F", "distance_Å": 4.08, "neighbours": 2, "J_meV": -0.06}, {"pair": "F–F", "distance_Å": 5.27, "neighbours": 1, "J_meV": 2.0}, {"pair": "F–F", "distance_Å": 5.27, "neighbours": 2, "J_meV": -0.5}, {"pair": "F–F", "distance_Å": 5.71, "neighbours": 1, "J_meV": 0.49}]}, "ground_state": {"method": "r²SCAN", "program": "dft", "energy_above_hull_meV_per_atom": 46, "magnetic_order": "ferromagnetic", "kind_of_order_is_decided_in_this_method": false}, "notes_on_the_results": {"notes": ["No d or f shell in it has a moment of over 0.25 μB, so the model takes the atoms with the largest moments for its spins. Such moments needn't act as rigid spins, so its temperatures may be far off.", "An oxide or a halide without a gap is often a false metal, whose couplings can be far from the real crystal's.", "In this calculation it is a metal.", "All of one atom's couplings add up to: F +22.8 meV. The model fades them out between 12 and 24 Å, and each sum is of the faded ones, though the chief couplings are given whole.", "In the model this order is stable against every small turn, so no spiral, canting or other order lies lower.", "Moments this small change their size as they turn, which the model leaves out, so the temperatures may be wrong by a factor of two or more.", "The magnons are from linear spin-wave theory without anisotropy. Their stiffness is the geometric mean of three principal values that run from 260 to 410 meV Å². The higher magnons would be broadened by the electrons' spin flips. The model holds these small moments at a fixed size, so its magnons may be far off.", "The response is on a k-mesh of 256 points, with a smearing of 0.1 eV.", "A metal's distant couplings converge slowly. In our test on 142 metals of up to 16 atoms, by the force theorem, a k-mesh 1.5 times as fine, with the couplings faded out by 36 Å, changed the mean-field temperature by a median 1%. It changed those stiffnesses and magnon speeds that we would give as values by a median 3%, and one in ten by over 14%, and it reversed the order's stability against small turns in 9 of the metals.", "The remaining notes are on the crystal's structure and ground state.", "The magnetic order is undecided, since the lowest states are too close to rank with confidence.", "The ground state's Fermi level lies less than 0.1 eV below a gap of about 6.8 eV, with 2 holes between them for every 22 atoms. The crystal's carriers and moments are those of holes in its anions' p bands. A functional without exact exchange spreads such holes too far, and so can a hybrid on the same symmetric structure. A real crystal would probably trap them, on single anions or in bonds between two, and not be a magnetic metal."]}, "run_times": {"this_property": ["r²SCAN single point (22 atoms, 50 k-points, spin-polarised, light settings): 35 s on 4 vCPUs (Intel Xeon).", "r²SCAN single point with exchange couplings (22 atoms, 256 k-points, spin-polarised): 16 min on 16 vCPUs (Intel Xeon).", "UppASD, classical Heisenberg Monte Carlo temperature scan with the model's ground state and spin waves (12 spins and 9,660 couplings per cell, supercells of some thousands of spins): 4.1 min on 2 vCPUs (AMD EPYC).", "Together these used 4.3 vCPU-hours."]}}